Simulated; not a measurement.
{"material": "amorphous SiO₂/largely crystalline HfO₂ with an oxide layer of 50% Ga and 50% Y", "family": "dipole layers between amorphous silica and largely crystalline hafnia", "design": {"dopant": "Ga", "codopant": "Y", "share": 50}, "added_cations_1e14_per_cm2": {"Ga": 3.63, "Y": 3.63}, "method": "Learned potentials made this structure. NEP89 quenched the two films, and PET-MAD relaxed them, and then, with every mass set to 25 u, melted the middle of the stack at 5000 K, held it at 3200 K for 4.5 ps, cooled it to 1400 K in 9 ps and then to 100 K, and relaxed it. r²SCAN at 500 eV (PAW, Γ point, dipole correction) then relaxed it for up to 12 steps, towards 0.12 eV/Å. Atoms tagged 0 stayed where the potentials put them, and those tagged 2 moved as one body. The undoped stacks' and crystalline oxides' values were calculated beforehand in the DFT code, with the same PAW files. A threshold shift is the vacuum step of a blank, which is the same stack with a layer of HfO₂, less this stack's.", "check_against_measurements": "This method missed its check: for six elements, differences between mean shifts were 0.32 V off, where 0.25 was allowed and predicting no change gives 0.44. That supports a large change's direction, and not its size. The other quantities are unchecked. No measured shift was compared for Ga. Measured with Y alone, in other stacks: −0.14 V for 0.1 nm of its oxide, and −0.22 V for 0.7 nm (Zheng et al., IEEE Transactions on Electron Devices, 2022).", "limits": "There is no silicon channel, gate metal or fixed charge, and the layer was put at the interface by hand. The potentials have no explicit long-range electrostatics. PET-MAD's energies favour large dipoles more than r²SCAN's do, so it probably exaggerates differences between layers. The slab's free faces can set its gap. The melt's height is fixed by an assumed volume for each oxide, which the added thickness mostly repeats.", "note": "This is one small glass. Its step scatters from glass to glass by 0.6 to 1.2 V, depending on the layer, so only the mean of many is a prediction. A state's shares are as the DFT code divides it among the atoms, and another division would give other shares.", "zero_of_the_shifts": "The blank only adds HfO₂ to HfO₂, which should shift nothing, yet its vacuum step lies 0.26 ± 0.05 V from that of the stack with no layer, for an unknown cause. So the zero of these shifts is unsure by about that much, and those from the blank were mostly more negative than the measured ones. This layer's mean shift is negative from the blank and positive from the stack with no layer, so the calculation doesn't show which way it moves a threshold.", "threshold_shift_of_all_cells_V": {"mean": -0.249, "standard_error": 0.071, "cells": 126, "mean_from_the_stack_with_no_layer": 0.009}, "r2SCAN": {"vacuum_step_hafnia_less_silica_eV": -0.904, "slab_gap_eV": 4.248, "highest_filled_state_shares": {"O": 0.94, "Si": 0.0, "Hf": 0.04, "Y": 0.01, "Ga": 0.01}, "lowest_empty_state_shares": {"O": 0.39, "Si": 0.0, "Hf": 0.61, "Y": 0.0, "Ga": 0.0}, "threshold_shift_V": -1.099, "largest_force_left_eV_per_angstrom": 0.051, "dopants": {"Ga": {"effective_coordination_number": 4.38, "oxygen_bond_angstrom": 1.881, "share_of_its_oxygens_on_Si": 0.41, "share_of_its_oxygens_on_Hf": 0.53}, "Y": {"effective_coordination_number": 5.41, "oxygen_bond_angstrom": 2.252, "share_of_its_oxygens_on_Si": 0.45, "share_of_its_oxygens_on_Hf": 0.55}}, "Si_O_Si_bridges": 40, "oxygens_on_one_Si": 17, "O_O_bonds": 0}, "structure_from_the_learned_potentials": {"cell_angstrom": [10.5, 10.5, 30.0], "elements": "O O Si O Si Si Si O O O O Si O O O O O O O Si O Si O Si O Si Si O O Si O Si O O O O O Si O O Si O Si Si O O Si O O O O Si Si O O O Si O Si O O O O O O O O Si O Si Si O Hf O O Hf O Hf O O Hf O Hf O O O O O Hf Hf O O Hf O O O O Hf O O Hf O O O O O O O Hf Hf O O O O Hf O Hf O Hf Hf O O Hf Hf Hf O O Hf O O Hf O Hf O O O O Hf O Hf O O O O Y Ga Ga Y O O Ga O O Ga O O O Y O O O O Y O", "tags": "01110001101101101001010101101101101111000100010111111011000110001001110122111111122221211221121121211211112212212122222112221121222221112211212111111111111111111111", "positions_angstrom": [[1.367, 3.552, 9.462], [8.332, 5.974, 12.796], [6.885, 4.861, 10.001], [3.271, 2.911, 14.808], [2.68, 0.043, 7.667], [1.785, 3.06, 7.966], [7.221, 2.867, 6.35], [4.685, 9.826, 13.156], [8.916, 9.62, 11.564], [1.906, 1.447, 7.899], [6.491, 0.342, 11.544], [4.62, 8.296, 12.607], [5.672, 4.278, 9.054], [8.97, 4.123, 17.256], [0.643, 5.884, 13.277], [3.459, 10.0, 9.013], [2.46, 0.923, 13.384], [0.466, 3.497, 7.04], [2.461, 7.602, 8.992], [1.12, 0.433, 12.671], [6.526, 1.433, 5.949], [10.428, 4.229, 16.521], [8.234, 2.994, 7.703], [7.838, 0.061, 10.701], [9.153, 5.465, 6.973], [6.728, 6.22, 12.665], [7.715, 1.998, 14.423], [6.089, 9.77, 7.183], [8.676, 1.413, 10.496], [5.564, 0.632, 12.839], [8.081, 5.749, 9.291], [10.39, 8.877, 11.196], [0.964, 1.328, 11.295], [5.876, 3.805, 6.563], [10.493, 0.488, 13.844], [10.069, 7.326, 11.407], [6.198, 5.714, 11.21], [1.165, 2.952, 11.034], [10.291, 7.312, 8.286], [7.688, 7.738, 7.761], [4.943, 3.433, 7.874], [6.749, 1.17, 19.08], [8.811, 6.591, 8.094], [9.366, 3.856, 6.82], [3.839, 0.305, 6.519], [3.929, 8.354, 11.137], [5.399, 0.698, 6.916], [2.388, 3.266, 12.121], [10.174, 3.506, 11.398], [6.055, 5.541, 13.994], [9.602, 7.866, 14.026], [9.81, 6.701, 12.919], [8.732, 2.758, 11.436], [5.242, 8.067, 8.973], [7.59, 3.661, 10.793], [0.941, 0.581, 16.91], [3.756, 8.474, 9.544], [8.5, 3.417, 5.431], [6.584, 8.789, 8.351], [4.692, 1.984, 12.722], [0.194, 3.11, 15.402], [1.533, 9.385, 7.37], [3.312, 3.668, 7.664], [7.314, 9.8, 9.4], [3.755, 7.346, 13.559], [0.505, 9.265, 9.763], [5.182, 1.82, 8.106], [8.066, 0.241, 19.736], [8.387, 2.339, 12.967], [3.192, 2.375, 13.293], [1.046, 8.33, 8.549], [1.033, 9.387, 12.22], [8.385, 9.667, 23.035], [4.887, 0.602, 24.562], [2.817, 6.993, 18.684], [1.036, 0.1, 18.816], [1.288, 9.427, 20.85], [6.647, 8.277, 17.192], [8.446, 9.516, 20.908], [5.108, 9.675, 17.313], [9.994, 2.481, 20.549], [10.132, 5.534, 22.753], [1.38, 4.415, 23.039], [3.135, 0.279, 22.75], [3.133, 5.526, 22.744], [1.37, 6.875, 20.759], [10.135, 0.284, 22.742], [2.938, 9.674, 18.82], [1.484, 5.385, 19.3], [6.634, 7.002, 24.135], [1.382, 0.601, 24.563], [1.69, 4.206, 20.943], [4.764, 0.363, 18.918], [1.38, 3.043, 24.513], [6.997, 3.174, 15.111], [1.4, 1.717, 20.091], [4.879, 3.044, 24.517], [8.587, 5.243, 19.106], [3.132, 3.0, 22.557], [7.986, 6.597, 17.385], [6.564, 2.836, 20.449], [8.381, 5.854, 24.569], [10.435, 8.936, 18.631], [3.638, 1.96, 18.222], [4.944, 4.49, 16.703], [4.773, 1.658, 20.596], [10.133, 8.257, 22.556], [6.633, 8.256, 22.552], [6.532, 8.015, 20.424], [10.134, 7.004, 24.141], [4.884, 5.853, 24.558], [4.717, 6.866, 20.8], [10.135, 3.008, 22.555], [8.291, 4.062, 20.894], [3.134, 6.999, 24.132], [3.134, 8.252, 22.548], [10.135, 1.751, 24.137], [6.635, 0.283, 22.745], [6.634, 1.749, 24.14], [3.2, 2.891, 20.315], [6.62, 4.402, 18.952], [8.385, 0.601, 24.563], [1.384, 9.666, 23.034], [3.134, 1.749, 24.141], [10.175, 7.959, 20.389], [4.929, 4.146, 20.922], [8.383, 8.296, 24.508], [3.053, 8.132, 20.399], [4.883, 8.294, 24.506], [8.386, 3.043, 24.51], [4.883, 4.411, 23.038], [6.634, 5.53, 22.747], [8.384, 4.418, 23.04], [8.158, 8.933, 16.066], [1.494, 7.917, 15.867], [8.301, 6.884, 20.392], [1.386, 8.294, 24.507], [4.885, 9.665, 23.034], [4.919, 9.451, 20.621], [3.28, 3.606, 16.725], [1.386, 5.853, 24.564], [8.168, 1.527, 20.932], [6.629, 3.004, 22.559], [6.678, 0.722, 14.038], [8.544, 9.694, 14.102], [4.996, 5.49, 19.476], [1.414, 6.343, 14.858], [9.915, 7.702, 16.781], [6.226, 7.81, 12.654], [2.936, 5.521, 15.505], [0.026, 1.327, 15.552], [10.416, 5.715, 15.863], [5.854, 7.095, 18.722], [4.496, 6.171, 14.78], [7.309, 9.328, 18.908], [10.24, 4.052, 19.427], [9.548, 0.831, 19.166], [6.958, 4.868, 16.298], [1.345, 4.235, 17.419], [3.409, 4.478, 18.936], [8.68, 1.11, 15.39], [5.245, 7.296, 16.061], [3.334, 8.211, 16.973], [10.289, 6.462, 18.764]]}, "structure_after_r2SCAN": {"cell_angstrom": [10.5, 10.5, 30.0], "elements": "O O Si O Si Si Si O O O O Si O O O O O O O Si O Si O Si O Si Si O O Si O Si O O O O O Si O O Si O Si Si O O Si O O O O Si Si O O O Si O Si O O O O O O O O Si O Si Si O Hf O O Hf O Hf O O Hf O Hf O O O O O Hf Hf O O Hf O O O O Hf O O Hf O O O O O O O Hf Hf O O O O Hf O Hf O Hf Hf O O Hf Hf Hf O O Hf O O Hf O Hf O O O O Hf O Hf O O O O Y Ga Ga Y O O Ga O O Ga O O O Y O O O O Y O", "tags": "01110001101101101001010101101101101111000100010111111011000110001001110122111111122221211221121121211211112212212122222112221121222221112211212111111111111111111111", "positions_angstrom": [[1.367, 3.552, 9.462], [8.142, 6.115, 12.746], [6.818, 4.962, 10.014], [3.162, 3.109, 14.682], [2.68, 0.043, 7.667], [1.785, 3.06, 7.966], [7.221, 2.867, 6.35], [4.594, 10.028, 13.09], [8.923, 9.893, 11.485], [1.906, 1.447, 7.899], [6.481, 0.468, 11.545], [4.516, 8.481, 12.595], [5.672, 4.278, 9.054], [8.777, 4.488, 17.053], [0.443, 6.144, 13.092], [3.459, 10.0, 9.013], [2.392, 1.05, 13.332], [0.466, 3.497, 7.04], [2.461, 7.602, 8.992], [1.047, 0.536, 12.641], [6.526, 1.433, 5.949], [10.214, 4.603, 16.287], [8.234, 2.994, 7.703], [7.779, 0.213, 10.613], [9.153, 5.465, 6.973], [6.555, 6.43, 12.597], [7.609, 2.253, 14.295], [6.089, 9.77, 7.183], [8.522, 1.594, 10.282], [5.463, 0.835, 12.766], [8.081, 5.749, 9.291], [10.311, 9.007, 11.17], [0.864, 1.401, 11.251], [5.876, 3.805, 6.563], [10.41, 0.673, 13.782], [9.786, 7.508, 11.283], [6.077, 5.906, 11.119], [1.065, 3.021, 10.999], [10.291, 7.312, 8.286], [7.688, 7.738, 7.761], [4.943, 3.433, 7.874], [6.517, 1.736, 18.726], [8.811, 6.591, 8.094], [9.366, 3.856, 6.82], [3.839, 0.305, 6.519], [3.856, 8.469, 11.122], [5.399, 0.698, 6.916], [2.247, 3.394, 12.073], [10.072, 3.597, 11.291], [5.851, 5.859, 13.937], [9.351, 8.134, 13.845], [9.569, 6.905, 12.805], [8.641, 2.846, 11.339], [5.242, 8.067, 8.973], [7.452, 3.809, 10.925], [0.939, 0.984, 16.651], [3.756, 8.474, 9.544], [8.5, 3.417, 5.431], [6.584, 8.789, 8.351], [4.567, 2.156, 12.555], [-0.005, 3.476, 15.172], [1.533, 9.385, 7.37], [3.312, 3.668, 7.664], [7.314, 9.8, 9.4], [3.602, 7.561, 13.511], [0.505, 9.265, 9.763], [5.182, 1.82, 8.106], [7.827, 0.806, 19.371], [8.362, 2.251, 12.824], [3.092, 2.523, 13.201], [1.046, 8.33, 8.549], [0.946, 9.476, 12.226], [8.135, 10.257, 22.686], [4.637, 1.193, 24.213], [2.573, 7.601, 18.315], [0.8, 0.624, 18.591], [1.019, 10.009, 20.506], [6.352, 8.754, 16.887], [8.193, 10.092, 20.556], [4.884, 10.247, 17.002], [9.74, 3.047, 20.22], [9.882, 6.125, 22.405], [1.13, 5.006, 22.69], [2.885, 0.869, 22.402], [2.883, 6.116, 22.395], [1.141, 7.454, 20.41], [9.885, 0.874, 22.394], [2.731, 10.25, 18.559], [1.268, 5.967, 18.952], [6.384, 7.592, 23.787], [1.132, 1.191, 24.214], [1.52, 4.819, 20.589], [4.551, 0.905, 18.619], [1.13, 3.633, 24.164], [7.008, 3.593, 14.74], [1.144, 2.301, 19.798], [4.629, 3.635, 24.168], [8.34, 5.806, 18.812], [2.882, 3.591, 22.208], [7.729, 7.01, 17.033], [6.318, 3.386, 20.112], [8.131, 6.445, 24.22], [10.178, 9.48, 18.297], [3.422, 2.509, 17.954], [4.713, 5.002, 16.273], [4.541, 2.228, 20.291], [9.883, 8.848, 22.207], [6.383, 8.846, 22.204], [6.317, 8.6, 20.113], [9.884, 7.595, 23.792], [4.634, 6.443, 24.209], [4.459, 7.442, 20.465], [9.885, 3.598, 22.206], [8.0, 4.634, 20.562], [2.884, 7.59, 23.783], [2.884, 8.842, 22.199], [9.885, 2.341, 23.788], [6.385, 0.874, 22.396], [6.384, 2.339, 23.792], [2.964, 3.459, 19.987], [6.38, 4.895, 18.57], [8.135, 1.192, 24.214], [1.134, 10.256, 22.686], [2.884, 2.34, 23.792], [9.934, 8.511, 20.05], [4.694, 4.728, 20.57], [8.133, 8.887, 24.16], [2.833, 8.682, 20.057], [4.633, 8.884, 24.157], [8.136, 3.633, 24.162], [4.633, 5.002, 22.689], [6.384, 6.121, 22.398], [8.134, 5.008, 22.692], [7.88, 9.317, 15.763], [1.235, 8.327, 15.543], [8.077, 7.454, 20.077], [1.136, 8.885, 24.158], [4.635, 10.256, 22.686], [4.706, 10.025, 20.305], [3.03, 4.047, 16.475], [1.136, 6.444, 24.216], [7.923, 2.089, 20.583], [6.379, 3.594, 22.211], [6.481, 1.034, 14.026], [8.393, 10.041, 13.856], [4.766, 6.053, 19.145], [1.199, 6.718, 14.63], [9.653, 8.124, 16.463], [6.123, 8.031, 12.563], [2.6, 5.769, 15.28], [-0.105, 1.69, 15.375], [10.19, 6.092, 15.652], [5.71, 7.583, 18.457], [4.286, 6.406, 14.833], [7.056, 9.88, 18.565], [10.008, 4.684, 19.22], [9.315, 1.398, 18.81], [6.82, 5.164, 16.084], [1.096, 4.589, 17.22], [3.204, 5.056, 18.564], [8.555, 1.416, 15.304], [4.845, 7.847, 15.89], [3.006, 8.939, 16.615], [10.044, 7.01, 18.431]]}, "run_times": ["melt and quench of 2 cells with the learned potential PET-MAD, 64 runs (164 atoms): 1,965 to 5,488 s each on 4 vCPUs (AMD EPYC, Intel Xeon).", "r²SCAN relaxation, 127 runs (164 atoms): 103 to 983 s each on 16 vCPUs (AMD EPYC, Intel Xeon).", "HSE06 single point, 4 runs (164 atoms): 441 to 606 s each on 16 vCPUs (AMD EPYC)."]}